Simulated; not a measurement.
{"formula": "Mg2Mn(PO4)2", "space_group": "P2_1/c", "property": "effective masses", "method": {"name": "r²SCAN+U without spin–orbit coupling or phonons, as the bare bands' conductivity masses, averaged over each edge's carriers at 300 K", "program": "The DFT code and BoltzTraP2 26.3.1"}, "notes": ["A carrier's mass is the harmonic mean over directions.", "The distance to the next band is the least at one k-point, among the states within 0.1 eV of the edge.", "The moments are held in their order, which a real crystal may have lost at 300 K. Another order, even of nearly the same energy, can halve or double a heavy mass.", "Values are capped at 50 mₑ. A heavier mass is only rough, and the interpolation's noise can make it far too light.", "These masses can depend strongly on the U, and with the same U two codes differed by a quarter in one of our tests. Real carriers in such a crystal may hop as small polarons, which are left out.", "Coordinates of k are in the reciprocal axes of the conventional cell.", "The remaining notes are on the crystal's structure and ground state.", "In our tests on oxides of divalent Mn or Ni, the gap in r²SCAN with a U was mostly too narrow, by up to 1.8 eV.", "r²SCAN+U can choose the wrong magnetic order, or give one to a crystal that really has none."], "caution": "Some of these results are doubtful; see the notes after them.", "structure": {"cell": {"a": 5.096, "b": 8.413, "c": 8.976, "beta": 121.08}, "sites": [["Mg", "4e", 0.0126, 0.1406, 0.6071], ["Mn", "2a", 0, 0, 0], ["P", "4e", 0.3298, 0.6986, 0.2974], ["O", "4e", 0.1705, 0.6372, 0.7379], ["O", "4e", 0.1783, 0.5791, 0.1449], ["O", "4e", 0.2714, 0.6524, 0.4435], ["O", "4e", 0.3277, 0.2067, 0.1371]], "relaxed_in": "r²SCAN+U (U = 1.7 eV on Mn)", "starting_structure": "a calculated one from the Materials Project"}, "values": {"electron_mass_mₑ": 0.51, "electron_masses_by_direction_mₑ": {"along b": 0.5, "at 18° from c": 0.51, "at 18° from the normal to the bc plane": 0.52}, "electron_density_of_states_mass_mₑ": 0.5, "effective_density_of_conduction_states_at_300_K_per_cm3": 9e+18, "conduction_bottom_at": "Γ", "distance_to_the_next_conduction_band_of_its_spin_eV": 1.16, "hole_mass_mₑ": "over 50", "hole_masses_by_direction_mₑ": {"along b": 36, "at 13° from c": 42, "at 13° from the normal to the bc plane": "over 50"}, "hole_density_of_states_mass_mₑ": 19, "effective_density_of_valence_states_at_300_K_per_cm3": 2.1e+21, "valence_top_at": "zone-boundary point k = (0, 0, 0.5)", "distance_to_the_next_valence_band_of_its_spin_eV": 0.36}, "ground_state": {"method": "r²SCAN+U", "program": "dft", "energy_above_hull_meV_per_atom": 4, "magnetic_order": "antiferromagnetic"}, "notes_on_the_results": {"notes": ["Holes, whose edge lies at the zone-boundary point k = (0, 0, 0.5): 35.5 mₑ along b, 41.7 at 13° from c and 150 at 13° from the normal to the bc plane, with a harmonic mean of 51. Their density-of-states mass, with all bands and valleys, is 19.3 mₑ. At the edge's own wavevector, the next band of its spin lies 0.41 eV lower. Among the states within 0.1 eV of the edge, that vertical distance falls to about 0.36 eV.", "The remaining notes are on the crystal's structure and ground state.", "In rougher runs, whose k-points may differ, another magnetic order has nearly the lowest one's energy, and a gap in r²SCAN+U that is about 0.3 eV narrower."], "on_the_method": {"known_error": "We have no test on magnets or on bands as narrow as its holes', whose masses depend strongly on the functional and the U, and whose real carriers often hop as small polarons."}}, "run_times": {"this_property": ["r²SCAN+U single point with band energies, 5 runs (26 atoms, 144 k-points, spin-polarised): from 89 s (bands at 255 k-points) to 2.6 min (bands at 320 k-points) on 16 vCPUs, summing to 9.8 min.", "BoltzTraP2, band interpolation and Boltzmann transport (26 atoms, 6 bands, 481 irreducible k-points): 5 s on 4 vCPUs (Intel Xeon).", "Together these used 2.6 vCPU-hours."]}}